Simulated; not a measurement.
{"formula": "Cd4BeS5", "space_group": "I-4", "property": "surface energy and band edges", "of": {"face": "(1 0 1)", "terminations": ["S, with Cd at 0.19 Å beneath it as cut", "CdS, with Cd at 1.01 Å beneath it as cut"]}, "method": {"name": "r²SCAN on a slab", "program": "dft"}, "notes": ["The cut breaks 8.5 Cd–S (2.53 to 2.54 Å) and 2.1 Be–S (2.14 Å) bonds per nm², for the two new faces together.", "The slab's two sides differ, so its energy and stress are their means, and any pair of numbers is in the order of the terminations.", "The slab is bare and stoichiometric. A learned potential (PET-OMat) chose its cut.", "The remaining notes are on the crystal's structure and ground state.", "The gap in r²SCAN is typically 20 to 30% too narrow, by our tests."], "caution": "Some of these results are doubtful; see the notes after them.", "structure": {"cell": {"a": 8.922, "c": 5.691}, "sites": [["Cd", "8g", 0.1045, 0.2902, 0.4999], ["Be", "2a", 0, 0, 0], ["S", "2c", 0, 0.5, 0.25], ["S", "8g", 0.0837, 0.8217, 0.786]], "relaxed_in": "r²SCAN", "starting_structure": "a calculated one, made by putting other elements into a structure from the Materials Project or the Crystallography Open Database and relaxing it with the learned potential PET-OMat", "slab": {"atoms": 50, "thickness_A": 24.0, "surface_cell": {"a": 6.92, "b": 6.92, "gamma": 80.3}}}, "values": {"mean_surface_energy_J_per_m2": null, "ionisation_energy_eV": null, "electron_affinity_eV": null}, "ground_state": {"method": "r²SCAN", "program": "dft", "energy_above_hull_meV_per_atom": 25, "magnetic_order": "none"}, "notes_on_the_results": {"notes": ["As cut, the slab has an electric field inside, from a polar cut or from charge that passes between its sides, and it wasn't relaxed. Another termination of this face needn't have one. Such a field tilts a slab's levels, and makes its energy depend on its thickness. So its figures are unreliable, and none is given as a value."], "on_the_method": {"known_error": "None applies, since it gives no value."}}, "run_times": {"this_property": ["The learned potential PET-OMat, first guess at the structure, which DFT may not use (10 atoms): 9 s on 4 vCPUs (Intel Xeon).", "The learned potential PET-OMat, screening and relaxations of candidate slabs, 4 runs (at most 128 atoms): from 51 s (1 face) to 8.1 min (15 faces) on 16 vCPUs, summing to 12 min.", "r²SCAN relaxation in a fixed cell, 8 runs (cell with vacuum): from 26 s (30 atoms, 6 k-points, 6 steps) to 69 s (90 atoms, 3 k-points, 5 steps) on 16 vCPUs (AMD EPYC), summing to 6.1 min.", "r²SCAN single point, 16 runs: from 19 s (60 atoms, 2 k-points, cell with vacuum) to 3.1 min (50 atoms, 64 k-points, cell with vacuum) on 16 vCPUs (AMD EPYC), summing to 16 min.", "r²SCAN single point, 6 runs: from 15 s (10 atoms, 72 k-points) to 41 s (30 atoms, 6 k-points, cell with vacuum) on 4 vCPUs (AMD EPYC), summing to 2.7 min.", "r²SCAN single point with band energies, 4 runs (cell with vacuum): from 94 s (50 atoms, 12 k-points, bands at 22 k-points) to 4.4 min (90 atoms, 6 k-points, bands at 17 k-points) on 16 vCPUs (AMD EPYC), summing to 11 min.", "r²SCAN single point with band energies (10 atoms, 45 k-points, bands at 1 k-point): 11 s on 4 vCPUs (AMD EPYC).", "HSE06 single point (10 atoms, 45 k-points): 15 s on 16 vCPUs (AMD EPYC).", "HSE06 single point, 4 runs (cell with vacuum): from 9.2 min (30 atoms, 6 k-points) to 23 min (60 atoms, 3 k-points) on 16 vCPUs (AMD EPYC), summing to 58 min.", "Together these used 28 vCPU-hours.", "These runs were for 6 cuts of its faces together."]}}